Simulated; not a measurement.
{"fragment": "CH2", "formula": "CH2", "face": "θ-CuAl₂(001)", "about": "Part of a network of reactions for the thermal atomic layer deposition of CuAl2 on itself. The slab was cut from the crystal at rev-vdW-DF2's lattice (a = 6.044, c = 4.870 Å), and is 7.1 Å thick, with its lowest 55% of atoms held and Al outermost. In rev-vdW-DF2 it had the lowest surface energy of 29 endings of 9 low-index faces that aren't polar, each in its smallest cell, at chemical potentials midway between those of the film's equilibria with its two neighbouring solids. In rev-vdW-DF2's tests of this slab with Cl, CO and an adatom, a finer k-mesh than the energies' moved an energy of adsorption by up to 0.07 eV (5.8%), a wider cell (where the site was the same) by 0.02 eV (1.8%), and more held layers by 0.10 eV (8.0%), where the percentages are of those energies' mean size. The film is taken to be this form of the crystal, though it may grow in another, or be amorphous.", "method": "Plane-wave PAW DFT. rev-vdW-DF2 made the structures and vibrations, from starts that learned potentials proposed, and r²SCAN+rVV10, optB88-vdW and RPBE are single points on those structures. optB88-vdW is close kin to rev-vdW-DF2, so their agreement shows little, and RPBE has no dispersion, so it binds large fragments too weakly. A star marks what is adsorbed. Each fragment is alone in its cell on a clean face, where a film that grows is crowded and rough. Energies are electronic, with no zero-point energy unless they say so. The slab is Al64Cu24, with its lowest 48 atoms held, in a cell of 1.46 nm² by 22.5 Å, with a dipole correction. Its k-mesh is 3×3 for structures and 3×3 for energies, which are extrapolated from a Gaussian smearing of 0.2 eV. Each energy had a search for lower electronic states. rev-vdW-DF2's also tested for a magnet, and the other methods have spin only where it found one. Free molecules and solids were relaxed in rev-vdW-DF2 too, in cells and meshes of their own, and each method has one cutoff for them and the slab. Atoms count as bonded within 1.22 times the sum of their covalent radii plus 0.1 Å, and hollows of different stacking aren't told apart. Wavenumbers are with the slab held still, so by the reduced mass the stretch of a bond to one of its atoms is too low, by up to about half where that atom is much the lighter.", "search": "The learned potential PET-MAD relaxed 32 starts, which were made by docking it at random sites. It then tried 16 changes to the lowest. Another learned potential relaxed 48 more starts. DFT relaxed 2 of the proposed structures.", "known_errors": ["Against 9 binding energies of H, O and small molecules on Ru, Rh and Ir, derived from measurements, the mean absolute error was 0.33 eV (29% of the mean size) in rev-vdW-DF2, 0.49 (43%) in r²SCAN+rVV10, 0.33 (29%) in optB88-vdW and 0.29 (25%) in RPBE. In rev-vdW-DF2, all of them were too strong. RPBE's error is mostly that of NH₃ and two alkanes, which it binds too weakly or not at all. In rev-vdW-DF2, 7 differences between them of over 0.2 eV (0.61 on average) were 25% off, and 100% had the right sign. So rev-vdW-DF2 missed our pass mark (0.2 eV and 25%, with differences under 50% off and 85% right in sign). Trends between faces are barely tested. No measured case had a halogen, a precursor or a large ligand, or was on Mo or a compound.", "A random 75 early fragments were searched again, about three times as hard and from another seed. In rev-vdW-DF2 that found a state over 0.1 eV lower (3% of a mean formation energy) in 6 of them, by at most 0.8 eV. The larger ones among them had had about 50 to 65 starts on PET-MAD, where later ones have 112."], "formation_energy_eV": {"reaction": "CH4(g) → CH2* + H2(g)", "rev-vdW-DF2": 0.26, "r²SCAN+rVV10": 0.16, "optB88-vdW": 0.2, "RPBE": 0.57, "range": "0.41 eV, 138% of their mean size (0.10 eV without RPBE)", "signs": "agree"}, "in_rev-vdW-DF2": {"bonded": "C to 2 Al", "bonds_to_the_slab_Å": {"C1–Al(s)": [1.99, 1.99]}, "own_bonds_Å": {"C1–H2": 1.1, "C1–H3": 1.1}, "bader_charge_e": -1.42, "bader_charges_e": {"C1": -1.42, "H2": 0.0, "H3": 0.0}, "work_function_eV": {"clean": 4.06, "with_it": 4.06}, "largest_move_of_a_slab_atom_Å": 0.23, "wavenumbers_cm-1": "180 462 487 539 696 749 1306 2919 2982", "poses_and_their_eV_above_it_on_the_structures_mesh": [["C to 2 Al", 0.0], ["C to 3 Al", 0.57]], "structure_Å": "C1 0.00 0.00 1.45; H2 0.64 0.63 2.09; H3 -0.63 -0.64 2.09; Al(s) 1.05 -1.05 0.13; Al(s) -1.05 1.05 0.14"}, "run_times": ["a search for a fragment's poses with the learned potential PET-MAD (91 atoms): 94 s on 16 vCPUs (AMD EPYC).", "relaxations with a learned potential, and not DFT (91 atoms): 8 s on one shared H100.", "rev-vdW-DF2 relaxation of a slab, 3 runs (88 to 91 atoms): 45 to 78 s each on 16 vCPUs (AMD EPYC).", "rev-vdW-DF2 single point on a slab, with a search for lower electronic states, 3 runs (88 to 91 atoms): 23 to 221 s each on 16 vCPUs (AMD EPYC).", "r²SCAN+rVV10 single point on a slab, with a search for lower electronic states, 2 runs (88 to 91 atoms): 95 to 96 s each on 16 vCPUs (AMD EPYC).", "optB88-vdW single point on a slab, with a search for lower electronic states, 2 runs (88 to 91 atoms): 29 to 36 s each on 16 vCPUs (AMD EPYC).", "RPBE single point on a slab, with a search for lower electronic states, 2 runs (88 to 91 atoms): 28 to 29 s each on 16 vCPUs (AMD EPYC).", "rev-vdW-DF2 force constants of an adsorbate by finite differences in the DFT code (91 atoms): 344 s on 16 vCPUs (AMD EPYC)."]}